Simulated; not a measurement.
{"step": "NH* + O* → OH* + N*", "face": "ε-TaN(10-11)", "about": "Part of a network of reactions for the thermal atomic layer deposition of TaN on itself. The slab was cut from the crystal at rev-vdW-DF2's lattice (a = 5.210, c = 2.913 Å), and is 9.2 Å thick, with its lowest 58% of atoms held and N outermost. In rev-vdW-DF2 it had the lowest surface energy of 12 endings with the film's own formula, of 4 low-index faces that aren't polar, each in its smallest cell. In rev-vdW-DF2's tests of this slab with Cl, CO and an adatom, a finer k-mesh than the energies' moved an energy of adsorption by up to 0.02 eV (0.7%), a wider cell (where the site was the same) by 0.006 eV (0.3%), and more held layers by 0.03 eV (1.1%), where the percentages are of those energies' mean size. Vibrations are taken on a rigid slab, so by the reduced mass the stretch of a bond to one of its N, other than H's, can be a quarter or more too low. The film is taken to be this form of the crystal, though it may grow in another, or be amorphous.", "method": "Plane-wave PAW DFT in our DFT code. rev-vdW-DF2 made the structures and vibrations, from starts that learned potentials proposed, and r²SCAN+rVV10, optB88-vdW and RPBE are single points on those structures. optB88-vdW is close kin to rev-vdW-DF2, so their agreement shows little, and RPBE has no dispersion, so it binds large fragments too weakly. A star marks what is adsorbed. Each fragment is alone in its cell on a clean face, where a film that grows is crowded and rough. Energies are electronic, with no zero-point energy unless they say so. The slab is Ta48N48, with its lowest 56 atoms held, in a cell of 1.12 nm² by 25 Å, with a dipole correction. Its k-mesh is 2×2 shifted for structures and 3×3 shifted for energies, which are extrapolated from a Gaussian smearing of 0.2 eV. Each energy had a search for lower electronic states. rev-vdW-DF2's also tested for a magnet, and the other methods have spin only where it found one. Wavenumbers are with the slab held still, so by the reduced mass the stretch of a bond to one of its atoms is too low, by up to about half where that atom is much the lighter. Reactants and products are each at their lowest found, and apart, from runs that aren't among those timed here. Atoms count as bonded within 1.22 times the sum of their covalent radii plus 0.1 Å, and hollows of different stacking aren't told apart.", "search": "The learned potential PET-MAD began 18 scans and 40 guesses with the bonds half made, and refined the lowest, which it also tried at 24 other places. Another learned potential climbed from 32 copies of the lowest tops. DFT tried 2 of the lowest paths, and a lower one may exist. Moves between sites and conformers are taken to be faster than the step. One calculator jumped between all these structures, which is the likely cause of any warning on its trajectory's energy.", "known_errors": ["Against 15 barriers of small molecules on Ru, Rh, Ir and NiAl, derived from measurements (three are those of functionals that match molecular beams, one of them RPBE), the mean absolute error was 0.41 eV (46% of the mean size) in rev-vdW-DF2, 0.50 (55%) in r²SCAN+rVV10, 0.35 (39%) in optB88-vdW and 0.16 (18%) in RPBE. On average rev-vdW-DF2 put the 7 from the gas 0.56 eV (77%) too low, the 5 splittings on the surface 0.29 eV (31%) too low and the 3 recombinations 0.28 eV (22%) too high. In rev-vdW-DF2, 29 differences between them of over 0.2 eV (0.87 on average) were 58% off, and 86% had the right sign. So rev-vdW-DF2 missed our pass mark (0.2 eV and 25%, with differences under 50% off and 85% right in sign). RPBE met it. Trends between faces are barely tested. No measured case had a halogen, a precursor or a large ligand, or was on Mo or a silicide.", "A random 162 steps were searched again on PET-MAD alone, about three times as hard and from another seed. In rev-vdW-DF2 its top was over 0.1 eV lower (about 14% of a typical barrier) in 24, and that much higher in 11. Only 10 of the lower ones were converged saddles that lead to the products, and those were at most 0.5 eV lower.", "As a test of the program alone, VASP made r²SCAN+rVV10 single points on the same structures for 1099 steps of smaller fragments without spin. Its barriers differed from our DFT code's by a mean 0.004 eV (0.6% of their mean size), and by at most 0.03."], "outcome": "The top is a saddle that was converged on DFT's forces, with a negative curvature along its mode. DFT relaxations from its two sides gave the structures before and after it. Those could stop at 0.05 eV/Å, so either may be a shelf and no true minimum.", "top_above_the_reactants_eV": {"rev-vdW-DF2": 2.12, "r²SCAN+rVV10": 2.16, "optB88-vdW": 2.18, "RPBE": 2.14, "range": "0.06 eV, 3% of their mean size (0.06 eV without RPBE)"}, "reaction_energy_eV": {"rev-vdW-DF2": 1.06, "r²SCAN+rVV10": 1.11, "optB88-vdW": 1.07, "RPBE": 1.06, "range": "0.05 eV, 5% of their mean size (0.05 eV without RPBE)", "signs": "agree"}, "rates": {"about": "By transition-state theory, at kT/h over the highest in free energy of the top and the two sides, with no tunnelling, diffusion or count of equivalent paths. Where two fragments meet, a constant is per site, and is to be multiplied by both coverages. The adsorbate's atoms vibrate harmonically on a rigid slab, with imaginary modes and those under 50 cm⁻¹ raised to that, which understates the entropy of what is loosely bound.", "°C": [200, 300, 400], "forward": {"rev-vdW-DF2_zero_point_change_to_the_top_eV": -0.13, "rev-vdW-DF2_prefactor_over_the_top_at_300_°C_per_s": "6.3e+12", "log10_rate_constant_per_s": {"rev-vdW-DF2": [-8.4, -4.7, -2.1], "r²SCAN+rVV10": [-8.8, -5.0, -2.4], "optB88-vdW": [-9.1, -5.3, -2.6], "RPBE": [-8.6, -4.9, -2.2], "range": [0.7, 0.6, 0.5], "range_without_RPBE": [0.7, 0.6, 0.5]}}, "backward": {"rev-vdW-DF2_zero_point_change_to_the_top_eV": -0.12, "rev-vdW-DF2_prefactor_over_the_top_at_300_°C_per_s": "5.4e+12", "log10_rate_constant_per_s": {"rev-vdW-DF2": [2.8, 4.6, 5.8], "r²SCAN+rVV10": [2.8, 4.6, 5.8], "optB88-vdW": [2.2, 4.1, 5.4], "RPBE": [2.6, 4.4, 5.6], "range": [0.6, 0.5, 0.4], "range_without_RPBE": [0.6, 0.5, 0.4]}}}, "in_rev-vdW-DF2": {"apart": {"NH*": "N to 3 Ta", "O*": "O to 2 Ta", "N*": "N to 3 Ta", "OH*": "O to 2 Ta"}, "along_the_path": {"before": {"eV_against_the_top_on_the_structures_mesh": -0.57, "parting_N1–H2_Å": 1.03, "forming_H2–O3_Å": 2.14, "bonded": "N to 3 Ta; O to 1 Ta"}, "top": {"eV_against_the_top_on_the_structures_mesh": 0.0, "parting_N1–H2_Å": 1.36, "forming_H2–O3_Å": 1.16, "bonded": "N to 3 Ta; O to 1 Ta"}, "after": {"eV_against_the_top_on_the_structures_mesh": -0.18, "parting_N1–H2_Å": 2.48, "forming_H2–O3_Å": 0.97, "bonded": "N to 3 Ta; O to 1 Ta"}}, "at_the_top": {"bonds_to_the_slab_Å": {"N1–Ta(s)": [2.04, 2.1, 2.25], "O3–Ta(s)": [1.85]}, "own_bonds_Å": {"H2–O3": 1.16}, "bader_charge_e": -1.96, "bader_charges_e": {"N1": -1.42, "H2": 0.56, "O3": -1.1}, "work_function_eV": {"clean": 4.28, "with_it": 4.78}, "d_band_centre_of_the_bonded_atoms_when_clean_eV": 0.9, "largest_move_of_a_slab_atom_Å": 0.2, "wavenumbers_cm-1": "1067i 146 305 366 534 725 752 1056 1301", "structure_Å": "N1 0.00 0.00 0.24; H2 0.05 1.14 0.98; O3 0.01 2.28 1.17; Ta(s) 1.68 0.54 -1.16; Ta(s) -1.75 0.53 -0.80; Ta(s) 0.37 -1.87 -0.49; Ta(s) 0.34 3.23 -0.39"}}, "run_times": ["a search for a fragment's poses with the learned potential PET-MAD (98 atoms): 113 s on 16 vCPUs (Intel Xeon).", "a search for a step's saddles with the learned potential PET-MAD (99 atoms): 758 s on 16 vCPUs (Intel Xeon).", "rev-vdW-DF2 search for a saddle and its ends in our DFT code, with the learned potential PET-MAD choosing the steps (99 atoms): 852 s on 16 vCPUs (AMD EPYC).", "rev-vdW-DF2 relaxation of a slab in our DFT code (96 atoms): 72 s on 16 vCPUs (AMD EPYC).", "rev-vdW-DF2 single point on a slab in our DFT code, with a search for lower electronic states, 3 runs (96 to 99 atoms): 51 to 1,028 s each on 16 vCPUs (Intel Xeon).", "r²SCAN+rVV10 single point on a slab in our DFT code, with a search for lower electronic states, 2 runs (96 to 99 atoms): 514 to 1,104 s each on 16 vCPUs (Intel Xeon).", "optB88-vdW single point on a slab in our DFT code, with a search for lower electronic states, 2 runs (96 to 99 atoms): 78 to 231 s each on 16 vCPUs (AMD EPYC, Intel Xeon).", "RPBE single point on a slab in our DFT code, with a search for lower electronic states, 2 runs (96 to 99 atoms): 109 to 153 s each on 16 vCPUs (AMD EPYC, Intel Xeon).", "searches for saddles and their ends with a learned potential, and not DFT (99 atoms): 25 s on one shared H100.", "rev-vdW-DF2 force constants of an adsorbate by finite differences in our DFT code (99 atoms): 499 s on 16 vCPUs (Intel Xeon)."]}